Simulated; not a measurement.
{"formula": "Mg4Sn5", "space_group": "I4/mmm", "property": "orbital make-up of the electronic states", "method": {"name": "r²SCAN, with Löwdin's projections of the states", "program": "our DFT code", "known_error": "In our tests on 61 crystals, our DFT code and VASP agreed within 0.05 eV on a centre and 1 point on a share nine times in ten, but another choice of orbitals often changes a share by 10 to 60% of itself, and typically moves a centre by 0.1 eV, or by 0.3 for an early metal's d and 0.7 for a metal's p."}, "notes": ["Our DFT code projects the states on free atoms' orbitals, made orthogonal by Löwdin's method, and our own script averages over energy, so counts and shares are approximate.", "A shell's centre is the mean energy of the middle 80% of its filled states, over all its element's atoms, and its marks are the means around their 10% and 90% points. Its count includes its share of the bonds, so a formally empty shell has one too.", "Energies are from the Fermi level, and states are counted down to −17 eV. A shell may have gaps between its marks, so its centre is a mean and needn't be a level. Weight in a distant band can pull a mark far out, and the centre too.", "Densities of states are of both spins, and are converged to about 5%, except beside narrow peaks and in dips. Those at the Fermi level are averaged over about 0.1 eV, so beside a steep edge they take in its tail.", "The rest of the states lies in shells that aren't named, such as most elements' outer s, or in no orbital, as between the atoms. Most metals' empty p shells aren't projected on, so their neighbours' counts and shares take in part of that weight.", "These states are calculated without spin–orbit coupling, which would split Sn 5p.", "The remaining notes are on the crystal's structure and ground state.", "r²SCAN puts grey tin, the reference for Sn, about 0.1 eV per atom too far below white tin, the metal (against the real difference in Mehl et al., arXiv:2010.07168). So a metal's formation energy can be about 0.1 eV too high for each Sn atom, as our fit to measured intermetallics also finds, with a wide scatter. That changes its energy above the hull only where elemental Sn is a competing phase."], "structure": {"cell": {"a": 10.03, "c": 4.324}, "sites": [["Mg", "8h", 0.335, 0.335, 0], ["Sn", "2a", 0, 0, 0], ["Sn", "8i", 0.3224, 0, 0]], "relaxed_in": "r²SCAN", "starting_structure": "a calculated one from the Alexandria database"}, "values": {"filled_shells": {"Sn 5s": {"electrons_per_atom": 1.8, "centre_eV": -6.93, "lower_mark_eV": -9.8, "upper_mark_eV": -2.0}, "Sn 5p": {"electrons_per_atom": 3.0, "centre_eV": -3.1, "lower_mark_eV": -7.4, "upper_mark_eV": -0.6}}, "states_at_the_fermi_level_per_eV_per_atom": 0.45, "mean_states_per_eV_per_atom_in_ranges_from_the_fermi_level": {"−1.5 to 0 eV": 0.41, "−0.3 to 0 eV": 0.45, "0 to 0.3 eV": 0.45, "0 to 1.5 eV": 0.46}, "shares_at_the_fermi_level_percent": {"Sn 5p": 64, "Sn 5s": 9, "the rest": 27}, "states_at_the_fermi_level_per_eV_per_atom_of_its_element": {"Sn 5s": 0.074, "Sn 5p": 0.52}}, "ground_state": {"method": "r²SCAN", "program": "our DFT code", "energy_above_hull_meV_per_atom": 180, "magnetic_order": "none"}, "notes_on_the_results": {"notes": ["Within 1.5 eV of the Fermi level the density of states, per eV and atom and averaged over about 0.1 eV, is highest (0.53) at +0.50 eV. Within 1.5 eV of the Fermi level it is lowest (0.35) at −0.80 eV."]}, "run_times": {"this_property": ["Our DFT code, r²SCAN single point with density of states (9 atoms, 9×9×9 k-mesh, 17×17×17 k-mesh for the density of states): 27 s on 16 vCPUs (AMD EPYC)."]}}